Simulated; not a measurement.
{"formula": "BaNbSbO6", "space_group": "P-31c", "property": "point defect", "of": {"defect": "interstitial O"}, "method": {"name": "r²SCAN supercell at one k-point, searched from several starting structures in PBEsol, relaxed in VASP, given its energies by single points in our DFT code, corrected for its size, and set against HSE06's band edges", "program": "VASP 6.6.1 for the supercells' structures, with our DFT code for their energies, our DFT code for the band edges and the permittivity, our DFT code for the search for higher spins, and pydefect 0.10.1 for the correction", "known_error": "This sort of defect wasn't checked systematically, but donors' levels deeper than 0.1 eV were 0.4 eV from measured ones on average, and anion vacancies' 0.6 eV; formation energies were 0.5 eV off for Schottky and Frenkel pairs, nearly all in halides, and a like calculation of neutral oxygen vacancies was 0.8 eV off. All those tests but the oxygen vacancies' had VASP's energies for the supercells, and not our DFT code's. For those energies the cells weren't relaxed again in our DFT code, which would usually change the energies only slightly."}, "notes": ["Charges from +4 to −2 were calculated, in a supercell of 72 atoms whose images lie 10.7 Å apart. There, at one mean-value k-point, away from Γ, VASP relaxed 23 defect structures with PBEsol, and then, with r²SCAN, the best at each charge that the defect held. A relaxation stops, often at its first step in the second functional, once it is predicted to gain under 4 meV more in the first or 8 meV in the second, and that gain is counted. One that runs out of steps may have up to 50 meV left. The size correction (after Kumagai and Oba) uses a static permittivity of 12.2 to 15.5 by axis.", "The remaining notes are on the crystal's structure and ground state.", "In a wide-gap oxide of Ti, V, Nb, Ta, Mo or W, the gap in r²SCAN is typically 0 to 15% below the measured edge of absorption, by our tests."], "caution": "Some of these results are doubtful; see the notes after them.", "structure": {"cell": {"a": 5.368, "c": 11.401}, "sites": [["Ba", "2b", 0, 0, 0], ["Nb", "2c", "1/3", "2/3", 0.25], ["Sb", "2d", "2/3", "1/3", 0.25], ["O", "12i", 0.0012, 0.393, 0.6523]], "relaxed_in": "r²SCAN", "starting_structure": "a calculated one from the Alexandria database"}, "values": {"host_band_gap_eV": 4.21, "stable_charges": null, "transition_levels": [{"charges": "+3/+2", "above_valence_band_eV": null, "below_conduction_band_eV": null}, {"charges": "+2/+1", "above_valence_band_eV": null, "below_conduction_band_eV": null}, {"charges": "+1/0", "above_valence_band_eV": null, "below_conduction_band_eV": null}, {"charges": "0/-2", "above_valence_band_eV": 3.17, "below_conduction_band_eV": 1.03}], "formation_energy_with_fermi_level_at_valence_band_top_eV": {"+3": -1.16, "+2": null, "+1": 0.87, "0": 1.9, "-1": 5.28, "-2": 8.24}, "formation_energy_with_fermi_level_in_mid_gap_eV": 1.9, "growth_for_these_energies": {"favours_the_defect": "most", "chemical_potentials_from_elements_at_0_K_eV": {"O": -1.1}, "in_equilibrium_with": ["the phases into which the crystal would decompose, in its place", "O₂ gas at 1000 K and 1 bar"]}, "opposite_growth": {"chemical_potentials_from_elements_at_0_K_eV": {"O": -2.35}, "in_equilibrium_with": ["the phases into which the crystal would decompose, in its place", "elemental Sb", "solid BaNb₂O₆ from the Materials Project", "solid BaSb₂O₆ from the Materials Project", "solid Ba₅Nb₄O₁₅ from the Materials Project"], "adds_to_formation_energy_eV": 1.24}, "unpaired_electrons": {"+3": 1, "+2": 0, "+1": 1, "0": 0, "-2": 0}}, "ground_state": {"method": "r²SCAN", "program": "our DFT code", "energy_above_hull_meV_per_atom": 47, "magnetic_order": "none"}, "notes_on_the_results": {"notes": ["Aligned by the mean electrostatic potential, HSE06's valence-band top lies 0.77 eV below r²SCAN's, and its conduction-band bottom 0.35 eV above r²SCAN's, whose gap is 3.08 eV with the supercell's settings. These values leave out spin–orbit coupling, which hardly changes the ground state's gap. Unless it is said below, a deep level stays put while those edges move, so its depth changes by that edge's shift.", "The formation energies and levels are from single points in our DFT code with r²SCAN, at the same k-point, on the structures that VASP relaxed: the perfect cell's and the defect's at charges of +4, +3, +2, +1, 0, −1 and −2. The elements' energies are our DFT code's too, as the chemical potentials are. The structures, the spins, the orbitals that decide which states count and the relaxation that follows a capture are VASP's. So are r²SCAN's own gap and band edges above.", "The level (0/−2) takes more than one electron at once (negative U), and there the charge −1 lies 0.21 eV higher.", "At a charge of −2, it has 1 Sb at 2.05 Å, 1 Nb at 2.12 Å, 1 O at 2.36 Å and 2 Ba at 2.79 to 2.83 Å, and one O atom has moved 0.8 Å away from it. At a charge of 0, it has 1 O at 1.48 Å. At a charge of +1, with one unpaired electron and 77% of the atoms' spin on two O, it has 1 O at 1.38 Å. At a charge of +3, with one unpaired electron and 81% of the atoms' spin on two O, it has 2 O at 1.31 to 1.41 Å, and one O atom has moved 1.3 Å towards it. At a charge of +4, with two unpaired electrons and 87% of the atoms' spin on four O, it has 2 O at 1.29 to 1.51 Å, and one O atom has moved 1.3 Å towards it.", "At a charge of +2 it or the atoms near it can rearrange, but the best such structure that was found misses being stable by 0.31 eV where it comes nearest: it has 2 O at 1.47 Å, and one O atom has moved 0.9 Å off its site.", "These energies put the crystal 47 meV per atom above its competing phases of other formulas, so it is taken as level with them, which narrows the chemical potentials' range or fixes them. From its element at 0 K, whatever else that would form, it costs 1.10 eV less.", "Where a closed shell's last filled and first empty orbitals lay close in energy and were at least partly localised, our DFT code relaxed it in r²SCAN both without spin and as a triplet. For the charge of +4, where they lay 0.28 eV apart, the triplet was then relaxed in VASP too, and there it lies 0.22 eV lower than the closed shell, and so takes its place. No state with opposed spins and no net moment was sought.", "The following capture's numbers are only for information, and aren't settled, since the energy of one of its two charges isn't. At a charge of +3 the defect can capture an electron from the conduction-band bottom, which frees 2.88 eV. The atoms then move, and give 1.43 eV to phonons, so the emission peaks at 1.46 eV. Of that relaxation, 0.20 eV is the correction for the cell's size, mostly for the ions' polarisation beyond it. The motion and its forces are only those within the cell. By the forces that set off that motion, the phonons' mean energy is 63 meV, and so the Huang–Rhys factor is 23. That makes the band 0.71 eV wide at half its height in the cold, and 0.77 eV at 300 K. The two states' parabolas cross 0.37 eV up, which is the classical barrier to capture without light. Any error in HSE06's gap passes into these energies. This capture is at the level (+3/+2), 1.32 eV above the valence-band top and 2.88 eV below the conduction-band bottom. That isn't among the levels above, since the state at a charge of +2 misses being stable by 0.31 eV where it comes nearest. In that state, it has 2 O at 1.47 Å, and one O atom has moved 0.9 Å off its site. The atoms' path between the two charges isn't known, so the phonons' energy, the Huang–Rhys factor and the barrier can't be trusted. In our tests in GaN, this method's emission peaks were 0.15 to 0.9 eV too low.", "This method gives each carrier all of its band edge's move from r²SCAN to HSE06, or none of it, though a carrier may really take a part. Carriers that several atoms near the defect share are given none, which may leave the calculated state too low at a charge of +4, +3 and +1. That leaves the list of stable charges and the levels (+3/+1) and (+1/0) unsettled.", "At a charge of +4, but for the move of the valence-band top to HSE06's, holes are bound hardly more deeply than in the perfect crystal, if at all, and may lie on the host. So that charge isn't counted. The closed shell at a charge of +2 came out unstable beside a stable open one, from whose structure it wasn't started. So a lower form or spin of it may have been missed, and its energy and levels aren't settled. Whether a charge more positive than +3 is stable isn't known, since that turns on an energy that this method can't give.", "These numbers aren't settled, and are only for information. The charges that came out stable are +4, +3, +1, 0 and −2. With the Fermi level at the valence-band top, the formation energy came out at −1.48 eV at a charge of +4 and 0.16 eV at +2. Counted from the valence-band top, the runs put the level (+4/+3) at 0.32 eV, the level (+3/+1) at 1.01 eV and the level (+1/0) at 1.03 eV.", "O₂ is taken as no richer than at 1000 K and 1 bar, and all else is at 0 K. With the Fermi level less than 0.39 eV above the valence-band top, or less than 0.08 eV below the conduction-band bottom, its energy is below zero, so it would form until it had pushed the Fermi level back.", "Each charge's spin was chosen at a k-point that splits degenerate levels, and in PBEsol unless another came close there or a triplet was run as above, so a higher one may be the true one. Only its likeliest places were calculated, so a lower one may have been missed. Only the nearest neighbours are listed, so longer bonds may be left out. In such a compound of Nb, HSE06's gap may be too wide as well as too narrow, and the levels' depths err with it. The edges' error also passes into the formation energies of charged states, and of those with a shallow or localised carrier."]}, "run_times": {"this_property": ["Our DFT code, r²SCAN single point (18 atoms, 48 k-points): 11 s on 4 vCPUs (AMD EPYC).", "Our DFT code, HSE06 single point (18 atoms, 32 k-points): 29 s on 16 vCPUs (AMD EPYC).", "Our DFT code, r²SCAN single point with band energies (18 atoms, 75 k-points, bands at 4 k-points): 9 s on 4 vCPUs (AMD EPYC).", "Our DFT code, r²SCAN DFPT Γ-point phonons, permittivity and Born charges with their ground state (18 atoms, 48 k-points, further k-points of its own for the field's response): 33 s on 16 vCPUs (AMD EPYC).", "pydefect, finite-size charge corrections, 30 runs: 2 to 3 s each on 4 vCPUs, summing to 75 s.", "Our DFT code, r²SCAN relaxation of a supercell's atoms, to compare its spins, 2 runs (73 atoms, 1 k-point): 2.2 min (7 steps) and 14 min (spin-polarised, 17 steps) on 4 vCPUs (Intel Xeon).", "Our DFT code, r²SCAN single point, 8 runs (1 k-point): from 22 s (72 atoms) to 1.8 min (73 atoms, spin-polarised, charged cell) on 4 vCPUs (Intel Xeon), summing to 7.7 min.", "Its runs, timed or not, include those on the perfect crystal, and any on an element, but not those behind its hull of competing phases."]}}